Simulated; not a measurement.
{"formula": "KCuPO4", "space_group": "P2_1", "property": "refractive index and optical absorption", "method": {"name": "r²SCAN by independent particles, moved to HSE06's gap, without excitons, local fields, phonons or spin–orbit coupling", "program": "dft", "known_error": "We have no test on magnets, and in our tests on 54 other crystals with direct gaps over 1.2 eV, it missed the refractive index measured below the gap by 3% on average."}, "notes": ["The onsets share the error of HSE06's gap. In our tests on nine magnetic oxides of copper, HSE06's gap was always wider than the measured one, by 1.4 eV on average.", "The remaining notes are on the crystal's structure and ground state.", "A real form can lie above another if it is made at high pressure or temperature. DFT can also misrank two forms, as r²SCAN puts rutile above anatase, and hcp Co above bcc.", "r²SCAN can choose the wrong magnetic order, or give one to a crystal that really has none."], "caution": "Some of these results are doubtful; see the notes after them.", "structure": {"cell": {"a": 4.959, "b": 9.649, "c": 8.249, "beta": 93.07}, "sites": [["K", "2a", 0.2199, 0, 0.2678], ["K", "2a", 0.2364, 0.15, 0.7581], ["Cu", "2a", 0.236, 0.7805, 0.9184], ["Cu", "2a", 0.3538, 0.3813, 0.4061], ["P", "2a", 0.2636, 0.6907, 0.5629], ["P", "2a", 0.2492, 0.4629, 0.0439], ["O", "2a", 0.0341, 0.2242, 0.4385], ["O", "2a", 0.0879, 0.3375, 0.9738], ["O", "2a", 0.1464, 0.5915, 0.9509], ["O", "2a", 0.1992, 0.484, 0.2256], ["O", "2a", 0.3092, 0.5336, 0.5584], ["O", "2a", 0.4128, 0.7726, 0.433], ["O", "2a", 0.4454, 0.9431, 0.9792], ["O", "2a", 0.425, 0.7482, 0.7221]], "relaxed_in": "r²SCAN", "starting_structure": "a calculated one from the Open Quantum Materials Database"}, "values": {"refractive_index_at_long_wavelengths": 1.65, "electronic_permittivity": 2.73, "refractive_index_at_589_nm": 1.68, "refractive_index_at_589_nm_by_polarisation": {"at 43° from a": 1.65, "along b": 1.7, "at 40° from c": 1.7}, "birefringence_at_long_wavelengths": 0.038, "birefringence_at_589_nm": 0.053, "abbe_number": 25, "onset_of_direct_absorption_at_1_per_μm_eV": 3.89, "onset_above_band_gap_eV": 0.04, "onset_of_direct_absorption_at_10_per_μm_eV": 3.97, "direct_absorption_at_589_nm_per_μm": 0, "efficiency_of_an_ideal_solar_cell_0.5_μm_thick_by_direct_absorption_percent": 0.1}, "ground_state": {"method": "r²SCAN", "program": "dft", "energy_above_hull_meV_per_atom": 13, "magnetic_order": "antiferromagnetic"}, "notes_on_the_results": {"notes": ["Every transition is moved up by 2.42 eV, which makes the least direct gap 3.88 eV, as in HSE06. The band gap in HSE06 is 3.84 eV, and without phonons nothing is absorbed between the two.", "The transition across r²SCAN's least direct gap is forbidden or nearly so: its Kane energy 2|p|²/m is under 0.01 eV. No transition at that point up to 3.0 eV higher has a mean Kane energy of 1 eV. But absorption is strong just above that gap, so the transition across the least direct gap doesn't describe the edge.", "The polarisations' onsets lie close together: their spread, from where one reaches 1 per μm to where all do, is 0.07 eV.", "Up to 11 eV, the mean ε₂, smoothed by 0.1 eV, has peaks of 1.3 at 4.3 eV, 1.1 at 5.2 eV, 0.65 at 6.5 eV and 0.60 at 7.3 eV.", "The shift exceeds the gap that it corrects, so the strength of the absorption near the edge is uncertain. Where that absorption is strong, the index is uncertain too, even at long wavelengths. In a magnet one shift for all transitions is crude, and those within an ion's own shell, which colour many such crystals, are missing.", "The remaining notes are on the crystal's structure and ground state.", "The crystal lies 13 meV per atom above another structure of this formula, a measured one (COD 8104472) in space group Pbca.", "Without a U, the gap in r²SCAN of a compound with moments on an open d shell can be several times too narrow."]}, "run_times": {"this_property": ["HSE06 single point with band energies (56 atoms, 8 k-points, bands at 7 k-points, spin-polarised): 2.3 min on 32 vCPUs (AMD EPYC).", "r²SCAN single point with independent-particle optics (56 atoms, 60 k-points, 30-point k-mesh for the optics, 396 bands, k·p interpolation between the k-points, spin-polarised): 4.3 min on 16 vCPUs (AMD EPYC).", "r²SCAN single point with independent-particle optics (56 atoms, 60 k-points, 1 k-point for the optics, 71 empty bands, spin-polarised): 8.7 min on 16 vCPUs (AMD EPYC).", "Together these used 4.7 vCPU-hours."]}}